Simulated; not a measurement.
{"formula": "Sr4Bi6O19", "space_group": "I23", "property": "orbital make-up of the electronic states", "method": {"name": "r²SCAN, with Löwdin's projections of the states", "program": "our DFT code", "known_error": "In our tests on 61 crystals, our DFT code and VASP agreed within 0.05 eV on a centre and 1 point on a share nine times in ten, but another choice of orbitals often changes a share by 10 to 60% of itself, and typically moves a centre by 0.1 eV, or by 0.3 for an early metal's d and 0.7 for a metal's p."}, "notes": ["Our DFT code projects the states on free atoms' orbitals, made orthogonal by Löwdin's method, and our own script averages over energy, so counts and shares are approximate.", "A shell's centre is the mean energy of the middle 80% of its filled states, over all its element's atoms, and its marks are the means around their 10% and 90% points. Its count includes its share of the bonds, so a formally empty shell has one too.", "What a shell has below the lowest energy that is counted, as in the 2s bands of N, O and F, is left out, so its count can be short.", "Energies are from the valence-band top, and states are counted down to −12 eV, or −17 for Bi 6s. A shell may have gaps between its marks, so its centre is a mean and needn't be a level. Weight in a distant band can pull a mark far out, and the centre too.", "The shares of the highest filled and the lowest empty state are means over any states that are degenerate with them. Those within 0.3 eV can differ, since a flatter band nearby can outweigh that state.", "The rest of the states lies in shells that aren't named, such as most elements' outer s, or in no orbital, as between the atoms. Most metals' empty p shells aren't projected on, so their neighbours' counts and shares take in part of that weight.", "The empty d shell of Sr is projected on for the shares, and not for the counts.", "The d shell of Sr is wide enough to take in part of the neighbours' states, so its weight in the filled states can be too high.", "These states are calculated without spin–orbit coupling, which would split Bi 6p."], "values": {"filled_shells": {"Bi 6s": {"electrons_per_atom": 1.0, "centre_eV": -9.12, "lower_mark_eV": -10.0, "upper_mark_eV": -7.5}, "Bi 6p": {"electrons_per_atom": 1.1, "centre_eV": -4.27, "lower_mark_eV": -5.4, "upper_mark_eV": -2.7}, "O 2p": {"electrons_per_atom": 5.0, "centre_eV": -2.21, "lower_mark_eV": -5.2, "upper_mark_eV": -0.7}}, "shares_within_0.3_eV_of_the_valence_band_top_percent": {"O 2p": 84, "Sr 4d": 12, "the rest": 4}, "shares_within_0.3_eV_of_the_conduction_band_bottom_percent": {"O 2p": 52, "Bi 6s": 23, "Sr 4d": 1, "Bi 6p": 1, "the rest": 23}, "shares_of_the_highest_filled_state_percent": {"O 2p": 85, "Sr 4d": 11, "the rest": 3}, "shares_of_the_lowest_empty_state_percent": {"O 2p": 50, "Bi 6s": 22, "Sr 4d": 1, "Bi 6p": 1, "the rest": 27}}, "structure": {"cell": {"a": 9.717}, "sites": [["Sr", "8c", 0.1433, 0.1433, 0.1433], ["Bi", "12e", 0.1665, 0.5, 0], ["O", "2a", 0, 0, 0], ["O", "12d", 0.3574, 0, 0], ["O", "24f", 0.0087, 0.2845, 0.6783]], "relaxed_in": "r²SCAN", "starting_structure": "a calculated one from the Alexandria database"}, "ground_state": {"method": "r²SCAN", "program": "our DFT code", "energy_above_hull_meV_per_atom": 66, "magnetic_order": "none"}, "notes_on_the_results": {"notes": ["The remaining notes are on the crystal's structure and ground state.", "At its size, the gap in r²SCAN is typically 20 to 40% too narrow, by our tests, and can be under half the real one."]}, "run_times": {"this_property": ["Our DFT code, r²SCAN single point with density of states, 2 runs (29 atoms, 5×5×5 k-mesh, 8×8×8 k-mesh for the density of states): 56 to 58 s each on 16 vCPUs (AMD EPYC).", "Of these, the runs added for the analysis of the shells (methods run: r²SCAN) used 15 vCPU-minutes.", "Of these, the runs added for the analysis of the band edges (methods run: r²SCAN) used 15 vCPU-minutes.", "A calculation may also rest on runs that weren't added for it."]}}